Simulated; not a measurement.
{"formula": "K3AgNp2O9", "space_group": "P-3m1", "property": "refractive index and optical absorption", "method": {"name": "r²SCAN with spin–orbit coupling, by independent particles, with the shift that would give HSE06's gap without the coupling, and without excitons, local fields or phonons", "program": "dft"}, "notes": ["Optical spectrum by independent particles, in the DFT code with r²SCAN and spin–orbit coupling, on the structure that r²SCAN relaxed, without excitons, local fields or phonons. Each transition is smeared by 0.1 eV, which limits how well an onset is placed.", "The remaining notes are on the crystal's structure and ground state.", "The ground state's two gaps alone don't show whether spin–orbit coupling has inverted the bands.", "Where empty 5f levels set the gap, that in r²SCAN can be far narrower than a hybrid functional's, and we haven't tested it against measurement.", "With spin–orbit coupling a gap in r²SCAN is usually too narrow, unless the bands are inverted, so it needn't be nearer the real one than the gap without."], "caution": "Some of these results are doubtful; see the notes after them.", "values": {"refractive_index_at_589_nm": null, "onset_of_direct_absorption_at_1_per_μm_eV": null}, "structure": {"cell": {"a": 6.018, "c": 7.454}, "sites": [["K", "1a", 0, 0, 0], ["K", "2d", "1/3", "2/3", 0.3526], ["Ag", "1b", 0, 0, 0.5], ["Np", "2d", "1/3", "2/3", 0.8367], ["O", "3e", 0.5, 0, 0], ["O", "6i", 0.1805, 0.8195, 0.6898]], "relaxed_in": "r²SCAN", "starting_structure": "a calculated one from the Alexandria database"}, "ground_state": {"method": "r²SCAN", "program": "dft", "energy_above_hull_meV_per_atom": 83, "magnetic_order": "none"}, "notes_on_the_results": {"notes": ["Since the unshifted direct gap with the coupling is so narrow, none of the figures in these notes is given as a value.", "Every transition is moved up by 1.58 eV, which without the coupling would make the least direct gap 1.96 eV, as in HSE06. The coupling narrows r²SCAN's least direct gap by 0.28 eV, to 0.11 eV, which the shift makes 1.69 eV. It narrows r²SCAN's band gap by 0.28 eV, and the same change turns the 1.96 eV in HSE06 into 1.68 eV.", "Averaged over polarisations, absorption reaches 1 per μm (10⁴ cm⁻¹) at 1.74 eV, which is 0.06 eV above the band gap of 1.68 eV, and 10 per μm at 1.92 eV. At 589 nm (2.10 eV) it is 8.8 per μm. The value at 589 nm is rough: near that height above the edge, a sum on this k-mesh without the coupling can give over three times the converged absorption. The absorption that is given below without the coupling is the converged one.", "The polarisations' onsets lie close together: their spread, from where one reaches 1 per μm to where all do, is 0.03 eV.", "Up to 9 eV, the mean ε₂, smoothed by 0.1 eV, has 5 peaks, of which the lowest in energy and the most prominent are 2.5 at 2.0 eV, 3.4 at 2.8 eV, 7.7 at 4.2 eV and 6.8 at 5.4 eV.", "With the ions held, the mean permittivity is 5.52 in the static limit, for a long-wave index of 2.35 and a birefringence of 0.082. At 589 nm the mean refractive index is 2.10 (2.19 across c and 1.95 along c), with a birefringence of 0.246. That photon's energy lies above the direct gap, so the index there is the real part of a complex one, and can change fast with the wavelength. The mean index doesn't rise from 656 nm to 486, where it is 2.86 and 2.81, so it has no Abbe number.", "Sunlight (AM1.5G) offers 23.0 mA/cm² above the band gap of 1.68 eV, of which a film 500 nm thick on a mirror, with no reflection at its front, absorbs 19.6. With only the radiative loss of a perfect absorber with that gap, the film's efficiency would be 24.9%.", "Without the coupling, by the same functional and shift, absorption would reach 1 per μm at 2.50 eV, which is 0.54 eV above its band gap of 1.96 eV; the spread between polarisations would be 0.17 eV; at 589 nm the absorption would be 0.81 per μm and the index 2.49; the film's efficiency would be 12.2%.", "With an empty 5f shell, the real absorption can begin far under HSE06's gap. UO₃'s begins about 1 eV under it (Wei et al., Chem. Sci. 16, 6744, 2025), and uranyl salts absorb from 2.5 eV (Skrodzki et al., Sci. Rep. 8, 11629, 2018), though our HSE06 gives UO₂F₂ a gap of 5.0 eV. The shift exceeds the unshifted direct gap with the coupling, so the strength of the absorption near the edge is uncertain. With the coupling the unshifted direct gap is under 0.15 eV. In this sum one k-point at so narrow a gap stands for its whole cell of the mesh, or is missed, so the absorption near the edge and the permittivity can be out several times over. r²SCAN misplaces the f levels of Np, so the transitions from or to them are unreliable."], "on_the_method": {"known_error": "Our tests don't cover a spectrum that fails its checks."}}, "run_times": {"this_property": ["r²SCAN single point (15 atoms, 36 k-points): 14 s on 4 vCPUs (Intel Xeon).", "HSE06 single point with band energies (15 atoms, 100 k-points, bands at 5 k-points): 3.2 min on 16 vCPUs (Intel Xeon).", "r²SCAN+SOC single point with band energies (15 atoms, 100 k-points, with a search for the band edges over many further k-points): 68 s on 16 vCPUs (AMD EPYC).", "r²SCAN+SOC ground state and band symmetries (15 atoms, 4×4×4 k-mesh): 48 s on 16 vCPUs (Intel Xeon).", "r²SCAN+SOC single point with independent-particle optics (15 atoms, 144 k-points, 3,888-point k-mesh for the optics, 146 empty bands): 17 min on 32 vCPUs (AMD EPYC).", "r²SCAN single point with independent-particle optics (15 atoms, 144 k-points, 3,888-point k-mesh for the optics, 73 empty bands): 95 s on 16 vCPUs (AMD EPYC).", "r²SCAN single point with independent-particle optics (15 atoms, 144 k-points, 73 empty bands, k·p interpolation between the k-points): 38 min on 4 vCPUs (Intel Xeon).", "Together these used 13 vCPU-hours."]}}